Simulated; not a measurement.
{"formula": "InBr", "space_group": "Cmcm", "property": "relaxed structure and ground state", "method": {"name": "PBE+D3", "program": "dft", "in_general": "The crystal is relaxed with density functional theory in a plane-wave PAW code, using PBE+D3, with spin. That is PBE, a GGA functional, with the D3(BJ) correction for dispersion forces. DFT starts from a learned potential's guess (PET-MAD or PET-OMat) where that lies near the starting structure, and from the starting structure too where the guess goes far. A few collinear magnetic orders are tried wherever a moment survives, and the relaxation keeps the starting symmetry unless such an order lowers it. All this is at 0 K, for perfectly ordered crystals, without zero-point energy, spin–orbit coupling or a Hubbard U."}, "values": {"volume_Å3_per_atom": 31.55, "density_g_per_cm3": 5.12, "formation_energy_eV_per_atom": -0.667, "band_gap_eV": 0.92, "least_direct_gap_eV": 1.16, "magnetic_order": "none"}, "structure": {"cell": {"a": 4.513, "b": 12.22, "c": 4.576}, "sites": [["In", "4c", 0, 0.1051, 0.25], ["Br", "4c", 0, 0.3522, 0.25]], "relaxed_in": "PBE+D3", "starting_structure": "a measured one from the Crystallography Open Database", "before_relaxation": {"space_group": "Cmcm", "cell": {"a": 4.46, "b": 12.39, "c": 4.73}, "sites": [["In", "4c", 0, 0.114, 0.25], ["Br", "4c", 0, 0.34, 0.25]]}}, "measured": ["Measured at an unlisted temperature: a = 4.460 Å, b = 12.390 Å and c = 4.730 Å (Wyckoff, Crystal Structures, volume 1, 1963; COD 9008982). The relaxed volume is 3.5% smaller. In the measured cell, the relaxed fractional coordinates put every atom within 0.16 Å of its measured place."], "notes_on_the_results": {"notes": ["Relaxed InBr: space group Cmcm, 4 atoms in the primitive cell, 31.55 Å³ per atom, 5.12 g/cm³", "Neighbours: In has 5 Br (1 at 3.02 and 4 at 3.26 Å) and 2 In at 3.44 Å [2 more Br at 3.83 Å]. Br has 5 In (1 at 3.02 and 4 at 3.26 Å).", "Formation energy: −0.667 eV per atom, from fcc In (space group Fm-3m, not its usual form) and solid Br₂ (space group Cmce).", "Magnetism: no moments survive from a start with parallel spins.", "Band gap (PBE+D3): 0.92 eV, indirect, from a point near k = (0.54, 0, 0) to a point near k = (0, 0.98, 0.34). The least direct gap is 1.16 eV, at a point near k = (0, 1, 0.33). Here k is in the reciprocal axes of the conventional cell."]}, "run_times": {"this_calculation": ["PBE+D3 single point (4 atoms, 64 k-points, spin-polarised): 2 s on 4 vCPUs (AMD EPYC).", "PBE+D3 relaxation, 2 runs (4 atoms): 9 s (64 k-points, 7 steps) and 26 s (288 k-points, 8 steps) on 4 vCPUs.", "PBE+D3 single point with band energies, 2 runs (4 atoms, 200 k-points): 2 s (bands at 36 k-points) and 4 s (bands at 192 k-points) on 4 vCPUs (AMD EPYC).", "s-dftd3, D3 dispersion energies at several volumes (4 atoms): 1 s on 4 vCPUs (Intel Xeon).", "Together these used 2.9 vCPU-minutes."]}}